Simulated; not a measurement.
{"formula": "Sr3Zn2Sb4", "space_group": "C2/m", "property": "Mössbauer parameters", "of": {"nucleus": "121Sb"}, "method": {"name": "r²SCAN+rVV10", "program": "dft", "known_error": "In our tests its isomer shifts missed 16 measured ones by 0.5 mm/s on average, and its quadrupole couplings missed 83 measured ones of various elements, three of them Sb's, by 10% in the median."}, "notes": ["The parameters are for atoms at rest. Velocities are for the γ ray of 37.13 keV. The coupling is eQVzz, for the ground level's tabulated quadrupole moment Q of −543 mb (Stone, IAEA, INDC(NDS)-0833, 2021). A site's number counts its element's sites in the structure's order.", "The isomer shift is against InSb, from the density at the nucleus by a straight line that is fitted to the measured shifts of 16 sites. In our tests that line put InSb itself at +0.47 mm/s, and not at zero. How well it ranks similar crystals hasn't been tested.", "Spin–orbit coupling is left out, which can move the gradients at and beside Sb. In our tests it moved some heavy elements' by next to nothing, and Bi's in Bi₂Se₃ by over half.", "Where the asymmetry is near 1, the signs and Vzz's axis say little."], "caution": "Some of these results are doubtful; see the notes after them.", "values": {"sites": {"Sb1": {"isomer_shift_mm_per_s": 0.9, "quadrupole_coupling_mm_per_s": 3.67, "Vzz_1e21_V_per_m2": 8.37, "asymmetry": 0.99}, "Sb2": {"isomer_shift_mm_per_s": 0.52, "quadrupole_coupling_mm_per_s": -16.32, "Vzz_1e21_V_per_m2": 37.2, "asymmetry": 0.53, "Vzz_axis": "towards a neighbouring Sb"}}, "mean_isomer_shift_mm_per_s": 0.71}, "structure": {"cell": {"a": 17.047, "b": 4.591, "c": 7.381, "beta": 112.67}, "sites": [["Sr", "2a", 0, 0, 0], ["Sr", "4i", 0.1418, 0, 0.5921], ["Zn", "4i", 0.3292, 0, 0.0298], ["Sb", "4i", 0.2071, 0, 0.1939], ["Sb", "4i", 0.4944, 0, 0.3046]], "relaxed_in": "r²SCAN+rVV10", "starting_structure": "a calculated one, made by putting other elements into a structure from the Materials Project or the Crystallography Open Database and relaxing it with the learned potential PET-OMat"}, "ground_state": {"method": "r²SCAN+rVV10", "program": "dft", "energy_above_hull_meV_per_atom": 10, "magnetic_order": "none"}, "notes_on_the_results": {"notes": ["At Sb1 the asymmetry is so near 1 that the quadrupole coupling and Vzz have no sign.", "By Löwdin's projections, Sb1's valence shell holds 1.60 s and 4.22 p electrons, of which the p orbital along the axis of Vzz holds 1.38 electrons, and the two across it 1.42 each on average; Sb2's valence shell holds 1.53 s and 3.81 p electrons, of which the p orbital along the axis of Vzz holds 0.98 electrons, and the two across it 1.41 each on average. These counts move charge from anions to cations, so they compare only between sites with like neighbours, and to about 0.03 electron. In our tests such counts followed large changes of a gradient, but not always those of about 10%. In a few test crystals an s electron was worth about −19 mm/s of shift, and a p electron +1."]}, "run_times": {"this_property": ["r²SCAN+rVV10 single point with electric field gradients, 2 runs (9 atoms): 27 s (768 k-points) and 39 s (1,536 k-points) on 16 vCPUs (AMD EPYC).", "r²SCAN+rVV10 single point (9 atoms, 384 k-points): 21 s on 16 vCPUs (AMD EPYC).", "Together these used 23 vCPU-minutes."]}}